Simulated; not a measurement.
{"formula": "Cs3MnO4", "space_group": "Imm2", "property": "electric field gradients and quadrupole couplings", "method": {"name": "r²SCAN+U (U = 1.7 eV on Mn)", "program": "dft", "known_error": "In our tests on 74 crystals, none a known magnet or with a U, 83 quadrupole couplings lay typically 10% from the measured ones, but small ones can be far off, and in four salts with nearly degenerate d orbitals Fe's Mössbauer splittings were mostly 1.6 to 3 times too large."}, "notes": ["The gradients are for atoms at rest. Vzz is the tensor's principal value of largest size. A coupling is the size of eQVzz/h, for the isotope's tabulated quadrupole moment Q (Stone, IAEA, INDC(NDS)-0833, 2021). A site's number counts its element's sites in the structure's order.", "The gradients are those of the magnetic state, whose order, uneven filling of the orbitals or slight distortion can give a site a gradient or an asymmetry that the structure's symmetry forbids. Where it makes a site's atoms differ, the largest is given. An NQR line leaves out the hyperfine field of that order, which would split it.", "The remaining notes are on the crystal's structure and ground state.", "In our tests on oxides, the gap in r²SCAN with a U missed measured ones by 0.5 eV on average, and was about as often too wide as too narrow.", "r²SCAN+U can choose the wrong magnetic order, or give one to a crystal that really has none."], "caution": "Some of these results are doubtful; see the notes after them.", "structure": {"cell": {"a": 6.317, "b": 8.826, "c": 6.728}, "sites": [["Cs", "2a", 0, 0, 0], ["Cs", "4d", 0, 0.2401, 0.5094], ["Mn", "2b", 0, 0.5, 0.9607], ["O", "4c", 0.2829, 0, 0.3119], ["O", "4d", 0, 0.3404, 0.1009]], "relaxed_in": "r²SCAN+U (U = 1.7 eV on Mn)", "starting_structure": "a calculated one, made by putting other elements into a structure from the Materials Project or the Crystallography Open Database and relaxing it with the learned potential PET-OMat"}, "values": {"sites": {"Cs1": {"Vzz_1e21_V_per_m2": -4.97, "asymmetry": 0.84, "isotope": "133Cs", "quadrupole_coupling_size_MHz": 0.412, "highest_NQR_line_MHz": 0.082}, "Cs2": {"Vzz_1e21_V_per_m2": 11.2, "asymmetry": 0.68, "isotope": "133Cs", "quadrupole_coupling_size_MHz": 0.931, "highest_NQR_line_MHz": 0.19}, "Mn": {"Vzz_1e21_V_per_m2": 0.58, "asymmetry": 0.35, "Vzz_axis": "along c", "isotope": "55Mn", "quadrupole_coupling_size_MHz": 4.62, "highest_NQR_line_MHz": 1.35}, "O1": {"Vzz_1e21_V_per_m2": 7.43, "asymmetry": 0.0, "isotope": "17O", "quadrupole_coupling_size_MHz": 4.6, "highest_NQR_line_MHz": 1.38}, "O2": {"Vzz_1e21_V_per_m2": 6.9, "asymmetry": 0.01, "isotope": "17O", "quadrupole_coupling_size_MHz": 4.27, "highest_NQR_line_MHz": 1.28}}}, "ground_state": {"method": "r²SCAN+U", "program": "dft", "energy_above_hull_meV_per_atom": 32, "magnetic_order": "ferromagnetic", "kind_of_order_is_decided_in_this_method": false}, "notes_on_the_results": {"notes": ["By Löwdin's projections, Mn's d orbitals hold 5.10 electrons, and dxy + dx²−y² − (dxz + dyz)/2 − dz² is +0.01, with z along the axis of Vzz. These counts move charge from anions to cations, so they compare only between sites with like neighbours, and to about 0.03 electron. A positive imbalance makes Vzz more positive, but uneven p orbitals, which aren't counted, often outweigh it.", "Where the asymmetry is near 1, Vzz's sign and axis say little.", "The remaining notes are on the crystal's structure and ground state.", "The crystal lies 32 meV per atom above another structure of this formula, one built by analogy with a form of Cs₃NbO₄, in space group Pnma.", "The magnetic order is undecided, since the lowest states are too close to rank with confidence.", "The gap depends on the order: in r²SCAN+U and on the same k-points, another state, with opposed spins and no net moment, has a gap that is 0.09 eV wider.", "The electrons with a U may settle in several states, and this is the lowest that a search found in this cell."]}, "run_times": {"this_property": ["r²SCAN+U single point with electric field gradients (8 atoms, 192 k-points, spin-polarised): 73 s on 4 vCPUs (Intel Xeon).", "r²SCAN+U single point (8 atoms, 192 k-points, spin-polarised): 64 s on 4 vCPUs (Intel Xeon).", "Together these used 9.1 vCPU-minutes."]}}